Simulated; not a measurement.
{"formula": "MgRuO4", "space_group": "Pnc2", "property": "surface energy and work function", "of": {"face": "(1 0 0)", "terminations": ["Mg, with O at 0.96 Å beneath it as cut", "O, with O at 0.80 Å and Ru at 1.57 Å beneath it as cut"]}, "method": {"name": "r²SCAN on a slab", "program": "dft", "known_error": "In our r²SCAN tests on four faces of Fe and Ni, work functions were 0.25 to 1.0 eV too low, and Fe's mean surface energy matched measurement; other magnets' are untested."}, "notes": ["The slab was started in the crystal's magnetic order, and no other was tried at the face.", "The surface stress is rough: in our test on one face of a metal, it went from 0.8 to 1.9 N/m with the mesh and the thickness.", "The moments are sizes, for each element's outermost atoms, however deep those lie. Each is within a sphere whose radius is about 0.4 of its atom's shortest bond, so a change in that bond at the face changes the value by that alone.", "The cut breaks 24.0 Mg–O (2.01 to 2.09 Å) bonds per nm², for the two new faces together.", "The slab's two sides differ, so its energy and stress are their means, and any pair of numbers is in the order of the terminations.", "The slab is bare and stoichiometric. A learned potential (PET-OMat) chose its cut and starting positions, from which r²SCAN relaxed it, with its middle held. A reconstruction may have been missed, and no other thickness was tried.", "The remaining notes are on the crystal's structure and ground state.", "Without a U, r²SCAN can turn an insulating oxide or halide with moments into a metal.", "r²SCAN can give a metal moments that are too large, or that the real one lacks, and can choose the wrong order."], "caution": "The crystal's structure or ground state is in some doubt; see the notes after the results.", "structure": {"cell": {"a": 5.055, "b": 4.494, "c": 5.57}, "sites": [["Mg", "2a", 0, 0, 0], ["Ru", "2b", 0.5, 0, 0.3114], ["O", "4c", 0.1896, 0.2097, 0.2848], ["O", "4c", 0.3478, 0.744, 0.5444]], "relaxed_in": "r²SCAN", "starting_structure": "a calculated one from the Alexandria database", "slab": {"atoms": 36, "thickness_A": 15.2, "surface_cell": {"a": 4.49, "b": 5.57, "gamma": 90.0}}}, "values": {"mean_surface_energy_J_per_m2": 1.22, "work_function_eV": [3.82, 7.48], "mean_tensile_surface_stress_averaged_over_directions_N_per_m": -2.6, "outer_atoms_move_out_from_slab_middle_A": [{"Mg": -0.76}, {"O": -0.21}], "moment_within_spheres_of_topmost_atoms_μB": [{"Ru": 1.22}, {"Ru": 0.3}], "their_moment_within_spheres_in_the_crystal_μB": [{"Ru": 0.84}, {"Ru": 0.84}]}, "ground_state": {"method": "r²SCAN", "program": "dft", "energy_above_hull_meV_per_atom": 76, "magnetic_order": "antiferromagnetic"}, "notes_on_the_results": {"notes": ["Relaxing forms new Mg–O bonds of 2.09 Å in place of severed ones.", "The remaining notes are on the crystal's structure and ground state.", "The ground state leaves out spin–orbit coupling, which is strong on Ru, and can change or remove the moments, and with them the order and any gap."]}, "run_times": {"this_property": ["The learned potential PET-OMat, first guess at the structure, which DFT may not use (12 atoms): 11 s on 4 vCPUs (Intel Xeon).", "The learned potential PET-OMat, screening and relaxations of candidate slabs, 3 runs (at most 96 atoms): from 80 s (1 face) to 8.8 min (13 faces) on 16 vCPUs (AMD EPYC), summing to 12 min.", "r²SCAN relaxation in a fixed cell, 3 runs (spin-polarised, cell with vacuum): from 2.2 min (24 atoms, 72 k-points, 6 steps) to 4.0 min (36 atoms, 63 k-points, 7 steps) on 16 vCPUs (Intel Xeon), summing to 9.2 min.", "r²SCAN single point, 6 runs (spin-polarised): from 1.7 min (12 atoms, 1,690 k-points) to 6.3 min (36 atoms, 130 k-points, cell with vacuum) on 16 vCPUs (Intel Xeon), summing to 19 min.", "r²SCAN single point with band energies (36 atoms, 88 k-points, bands at 29 k-points, spin-polarised, cell with vacuum): 4.7 min on 16 vCPUs (Intel Xeon).", "Together these used 12 vCPU-hours.", "These runs were for 3 cuts of its faces together."]}}